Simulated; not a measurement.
{"formula": "SrSnBi", "space_group": "Cm", "property": "band gap", "method": {"name": "HSE06, without phonons or spin–orbit coupling, but for the values that name the coupling", "program": "dft", "known_error": "In our tests HSE06 closed several narrow gaps, of up to 0.3 eV, and an optical one of 0.75 eV. A zero can also be false where the real crystal has a lower symmetry."}, "structure": {"cell": {"a": 12.117, "b": 4.622, "c": 7.397, "beta": 104.38}, "sites": [["Sr", "2a", 0, 0, 0], ["Sr", "2a", 0.2713, 0, 0.5319], ["Sn", "2a", 0.2994, 0, 0.0104], ["Sn", "2a", 0.7222, 0, 0.1853], ["Bi", "2a", 0.6147, 0, 0.7339], ["Bi", "2a", 0.9739, 0, 0.47]], "relaxed_in": "r²SCAN+rVV10", "starting_structure": "a calculated one from the Alexandria database"}, "values": {"band_gap_eV": 0.0, "band_gap_with_spin_orbit_eV": 0.0}, "ground_state": {"method": "r²SCAN+rVV10", "program": "dft", "energy_above_hull_meV_per_atom": 65, "band_gap_eV": 0.0, "band_gap_with_spin_orbit_eV": 0.0, "magnetic_order": "none"}, "notes_on_the_results": {"notes": ["The valence and conduction bands overlap, by at least 0.51 eV.", "When HSE06 is made self-consistent with spin–orbit coupling, any gap is still under 0.05 eV.", "The remaining notes are on the crystal's structure and ground state.", "The crystal's relaxation began in space group P1 with 6 atoms in the primitive cell, and ended within 0.03 Å of the higher symmetry of space group Cm."]}, "run_times": {"this_property": ["HSE06 single point with band energies (6 atoms, 84 k-points, bands at 13 k-points): 24 s on 16 vCPUs (AMD EPYC).", "HSE06+SOC single point with band energies (6 atoms, 84 k-points, bands at 3 k-points): 4.5 min on 16 vCPUs (AMD EPYC).", "Together these used 79 vCPU-minutes."]}}